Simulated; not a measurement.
{"formula": "Y8SiTe3Se3", "space_group": "R-3m", "property": "plasma frequency and Fermi velocity", "method": {"name": "r²SCAN+rVV10", "program": "The DFT code and BoltzTraP2 26.3.1", "known_error": "In our tests on 28 metals, its plasma frequencies missed the measured ones by 13% in the median and were mostly too high, most of all in the magnets Fe and FeSn, at 1.7 and 2.6 times the measured."}, "notes": ["BoltzTraP2 interpolated the bands from 1024 irreducible k-points. The sums over the Fermi surface are at 300 K, without spin–orbit coupling. The plasma frequency is Drude's, unscreened. All electrons are taken to have one mean free path λ, which isn't calculated. Correlations that make electrons heavier are left out."], "values": {"plasma_frequency_eV": 2.34, "rms_fermi_velocity_1e5_m_per_s": 3.56, "resistivity_times_mean_free_path_1e-16_ohm_m2": 35.2, "lowest_plasma_frequency_eV": 1.81, "highest_plasma_frequency_eV": 2.57, "resistivity_times_mean_free_path_along_best_axis_1e-16_ohm_m2": 29.6, "resistivity_times_mean_free_path_along_worst_axis_1e-16_ohm_m2": 56.4}, "structure": {"cell": {"a": 8.28, "c": 20.872}, "sites": [["Y", "6c", 0, 0, 0.2609], ["Y", "18h", 0.1638, 0.8362, 0.0738], ["Si", "3a", 0, 0, 0], ["Te", "9d", 0.5, 0, 0.5], ["Se", "9e", 0.5, 0, 0]], "relaxed_in": "r²SCAN+rVV10", "starting_structure": "a calculated one from the Alexandria database"}, "ground_state": {"method": "r²SCAN+rVV10", "program": "dft", "energy_above_hull_meV_per_atom": 63, "magnetic_order": "none"}, "notes_on_the_results": {"notes": ["The plasma frequency is 2.57 eV in the ab plane and 1.81 along c, with a root mean square of 2.34. On their own k-mesh, these sums have 0.46 states per eV and atom at the Fermi level.", "The resistivity times λ is 29.6 × 10⁻¹⁶ Ω m² in the ab plane and 56.4 along c, with a harmonic mean of 35.2."]}, "run_times": {"this_property": ["r²SCAN+rVV10 single point with band energies, 9 runs (15 atoms, 5×5×5 k-mesh): from 11 s (bands at 32 k-points) to 80 s (bands at 1,024 k-points) on 16 vCPUs (AMD EPYC), summing to 4.9 min.", "BoltzTraP2, band interpolation and Boltzmann transport, 5 runs (15 atoms, 6 bands): from 2 s (65 irreducible k-points) to 7 s (1,024 irreducible k-points) on 4 vCPUs (Intel Xeon), summing to 17 s.", "Together these used 80 vCPU-minutes."]}}